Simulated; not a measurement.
{"material": "amorphous Si₅₆La₃₀Mg₈K₆ oxide", "nominal_atomic_percent": {"K": 2.24, "La": 11.19, "Mg": 2.99, "O": 62.69, "Si": 20.9}, "how_its_cells_were_made": "The learned potential PET-MAD-S 1.6 cooled 6 melts of about 101 atoms (starting temperature 3600 to 4200 K) at 79 to 92 K/ps, with its pressure corrected to DFT's, to 45% of their starting temperature, and then to 300 K in a few ps. VASP, in r²SCAN+rVV10 without spin, then relaxed each glass's atoms and volume at 0 K. Springs kept the hot anions from pairing. So fast a quench leaves more disorder than a real glass has, and the composition may really crystallise or unmix.", "cell": "Number 6 of 6. One cell's values scatter about the glass's.", "atoms_in_the_cell": {"K": 3, "La": 11, "Mg": 3, "O": 63, "Si": 21}, "structure": {"method": "A learned potential's quench, last relaxed in r²SCAN+rVV10 by our DFT code.", "cubic_cell_side_angstrom": 11.244, "positions_angstrom": {"K": [[10.53, 0.04, 5.19], [8.32, 3.51, 5.72], [8.45, 4.62, 1.15]], "La": [[0.63, 4.56, 9.54], [11.2, 8.63, 1.52], [4.73, 3.41, 9.04], [7.69, 10.08, 6.97], [6.15, 6.39, 7.46], [3.76, 9.7, 1.12], [2.31, 7.92, 9.36], [0.89, 4.41, 3.85], [8.94, 1.51, 8.72], [7.76, 9.73, 10.74], [1.78, 1.32, 1.68]], "Mg": [[3.42, 0.2, 7.5], [10.34, 8.9, 8.78], [3.2, 6.78, 1.07]], "O": [[3.32, 2.88, 0.08], [6.79, 0.14, 8.94], [8.66, 6.2, 9.96], [1.95, 9.94, 2.83], [8.67, 9.31, 1.74], [6.3, 1.21, 4.58], [9.38, 8.09, 7.29], [1.96, 11.21, 5.12], [0.76, 9.76, 9.25], [1.6, 0.71, 8.26], [6.52, 7.92, 9.39], [5.32, 10.35, 10.8], [2.3, 11.11, 10.88], [4.53, 7.6, 2.31], [0.76, 8.9, 5.03], [8.59, 0.81, 6.63], [5.85, 1.63, 10.97], [2.0, 5.94, 8.11], [1.96, 8.23, 0.51], [9.76, 8.52, 10.67], [3.47, 9.1, 4.9], [9.09, 10.35, 8.76], [7.08, 7.83, 3.24], [5.45, 5.56, 9.89], [6.7, 0.53, 2.04], [2.45, 5.4, 11.15], [7.73, 10.29, 4.05], [6.08, 5.45, 2.83], [4.31, 4.85, 7.26], [8.71, 1.44, 3.48], [8.74, 0.59, 11.05], [3.71, 4.7, 2.14], [0.12, 1.81, 3.53], [5.75, 3.0, 1.92], [9.64, 8.47, 4.02], [6.55, 7.05, 0.72], [3.73, 7.14, 6.67], [7.97, 6.22, 6.08], [5.94, 2.66, 6.83], [10.1, 2.22, 1.28], [4.33, 1.0, 8.95], [2.65, 2.31, 3.69], [10.64, 6.54, 5.6], [3.96, 1.37, 5.79], [10.99, 11.02, 1.31], [11.02, 2.69, 7.97], [1.51, 2.25, 6.09], [11.23, 1.02, 10.32], [0.0, 6.91, 9.5], [9.56, 3.79, 9.89], [9.76, 5.36, 7.76], [4.16, 0.75, 1.75], [1.34, 3.71, 1.59], [4.27, 7.69, 10.82], [2.24, 5.19, 5.5], [5.06, 3.53, 4.39], [3.36, 9.54, 7.54], [9.8, 3.87, 3.4], [10.44, 6.35, 0.75], [5.69, 8.75, 6.43], [0.51, 6.93, 3.29], [2.3, 3.21, 8.47], [7.37, 4.34, 8.41]], "Si": [[2.73, 4.12, 0.86], [5.1, 4.14, 2.88], [1.27, 2.25, 7.7], [1.18, 11.24, 9.75], [5.52, 1.49, 1.34], [6.02, 7.01, 2.3], [2.49, 1.52, 5.03], [11.03, 7.66, 4.51], [10.01, 6.92, 10.58], [8.26, 8.94, 3.21], [9.4, 6.59, 6.69], [7.35, 0.58, 3.53], [4.09, 8.7, 6.36], [8.75, 4.86, 9.01], [5.36, 2.26, 5.44], [2.97, 5.66, 6.83], [10.18, 0.82, 0.42], [5.72, 7.03, 10.49], [9.98, 2.35, 2.93], [2.06, 9.73, 4.41], [5.5, 0.41, 9.87]]}}, "density": {"method": "The volume that VASP's r²SCAN+rVV10 gave after the learned potential's quench.", "known_error": "It was 4% from the measured density (root mean square) in 45 oxide glasses and dense films.", "g_per_cm3": 3.87}, "thermal_conductivity": {"method": "Calculated by the harmonic theory of Allen and Feldman, in r²SCAN+rVV10 without spin, by our plane-wave PAW DFT code. That relaxed the cell's atoms again at its volume, to 0.003 eV/Å, and found its force constants by perturbation theory, at 500 eV and Γ. They were interpolated to 4×4×4 wavevectors, with the long-ranged forces of the Born charges. A mode's diffusivity sums its couplings to the others by the heat flux, and we gave that sum's delta function a Gaussian's standard deviation of 1.2 meV, which is four spacings of the lower half of the modes. The modes have Bose–Einstein statistics, and the structure is frozen at every temperature. Anharmonicity, the long free paths of sound waves, any electrons' heat and a film's interfaces are left out.", "known_error": "It usually reads low, and it failed its check on films. For about 55 bulk oxide glasses at room temperature, it gave a median 0.8 of the measured value, and 0.65 to 1.1 for eight in ten. About a quarter of those were measured as diffusivities, which we multiplied by our own heat capacities. For 19 oxide and nitride films the median was 0.8 too, but that range was 0.5 to 1.6, and it predicted the changes between one laboratory's films no better than assuming none. In–Zn and In–Ga–Zn oxides read 0.45 to 0.75, and no oxide of Hf or Zr could be checked. Other temperatures are nearly unchecked, and the cold values can be much lower still, as Si₃N₄'s was at 100 K.", "at_300_k_w_per_m_k": 0.677, "along_x_y_and_z_at_300_k_w_per_m_k": [0.705, 0.734, 0.593], "by_temperature_w_per_m_k": {"100 K": 0.37, "150 K": 0.492, "200 K": 0.575, "250 K": 0.634, "300 K": 0.677, "400 K": 0.737, "500 K": 0.774, "600 K": 0.798}}, "dielectric_response": {"method": "Perturbation theory in r²SCAN+rVV10 by our DFT code, on a shifted 2×2×2 mesh, with the ions' part from the harmonic modes at Γ. One soft mode can dominate that part in a cell.", "known_error": "These weren't themselves checked against measurements. In 356 oxide cells both constants were a median 2% above those of a method in VASP, whose static constant erred by about 25% against measured oxides. That one was 1.6 to 1.8 times too high for five of nine films with much La or Zr, and only 0.4 to 0.6 of the four highest measured constants, those of Nb₂O₅, SrTa₂O₆, LaLuO₃ and a bismuth borate.", "electronic_dielectric_constant": 2.92, "static_dielectric_constant": 10.1, "mean_born_charges_e": {"K": 1.22, "La": 3.89, "Mg": 1.97, "O": -1.9, "Si": 3.2}}, "run_times": ["r²SCAN+rVV10 relaxation, perturbation theory with a field and Allen–Feldman sums in our DFT code (101 atoms): 557 s on 16 vCPUs (AMD EPYC)."]}